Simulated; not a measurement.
{"series": "Atoms on a site of Te, beside a vacancy on a site of Te across the layer, in monolayer MoTe₂", "what_changes": "what is put in", "about": "These values are gathered from the members' own records, and the series may have further members that aren't given here. A pair of members is compared in the methods that have both. The methods disagree on it if two put it in opposite orders, each by more than any stated margin, and it's otherwise too close to tell if one is within that margin. Signs are counted likewise. A percentage is null where the mean size is within the margin. Agreement between methods doesn't show that they're right.", "quantities": [{"quantity": "the neutral defect's formation energy, with every element from its own phase, in eV", "methods_and_checks": ["Plane-wave DFT, of single defects or pairs in free-standing monolayers, in cells of 72 to 252 sites at Γ, with no spin–orbit coupling. Each charge's lowest shape and spin was searched for, and charged cells are corrected to a lone defect. HSE06, r²SCAN+rVV10 and rev-vdW-DF2 are relaxed on their own lattices. The screened hybrid, whose exact exchange follows the sheet's screening, is a single point on HSE06's structure. X_Y is X on a site of Y, v a vacancy, ad an adatom and i an interstitial. The levels missed their lab check, by about 15% of the gap against 12 that were measured on substrates, and ordered those no better than chance. HSE06's type of doping was right in 24 of 26 cases. No formation energy was checked against a measurement."], "members": [{"member": "v_Te–v_Te(across)", "HSE06": 4.38, "r²SCAN+rVV10": 4.29, "rev-vdW-DF2": 3.96}, {"member": "H_Te–v_Te(across)", "HSE06": 3.91, "r²SCAN+rVV10": 3.86, "rev-vdW-DF2": 3.69}, {"member": "C_Te–v_Te(across)", "HSE06": 3.83, "r²SCAN+rVV10": 3.61, "rev-vdW-DF2": 3.44}, {"member": "N_Te–v_Te(across)", "HSE06": 2.42, "r²SCAN+rVV10": 2.04, "rev-vdW-DF2": 1.96}, {"member": "O_Te–v_Te(across)", "HSE06": 0.66, "r²SCAN+rVV10": 0.2, "rev-vdW-DF2": -0.06}, {"member": "F_Te–v_Te(across)", "HSE06": 1.12, "r²SCAN+rVV10": 0.69, "rev-vdW-DF2": 0.73}, {"member": "Si_Te–v_Te(across)", "HSE06": 4.11, "r²SCAN+rVV10": 4.03, "rev-vdW-DF2": 3.74}, {"member": "P_Te–v_Te(across)", "HSE06": 2.69, "r²SCAN+rVV10": 2.58, "rev-vdW-DF2": 2.55}, {"member": "S_Te–v_Te(across)", "HSE06": 1.49, "r²SCAN+rVV10": 1.37, "rev-vdW-DF2": 1.17}, {"member": "As_Te–v_Te(across)", "HSE06": 3.22, "r²SCAN+rVV10": 3.14, "rev-vdW-DF2": 3.15}, {"member": "Se_Te–v_Te(across)", "HSE06": 1.87, "r²SCAN+rVV10": 1.8, "rev-vdW-DF2": 1.66}, {"member": "Br_Te–v_Te(across)", "HSE06": 2.64, "r²SCAN+rVV10": 2.58, "rev-vdW-DF2": 2.54}, {"member": "Mo_Te–v_Te(across)", "HSE06": 5.99, "r²SCAN+rVV10": 5.97, "rev-vdW-DF2": 5.58}], "agreement": {"margin": 0.1, "all methods": {"on_each_member's_sign": {"agree": 12, "disagree": 0, "too_close_to_tell": 1}, "on_each_pair's_order": {"agree": 75, "disagree": 0, "too_close_to_tell": 3}}, "r²SCAN+rVV10 against HSE06": {"on_each_member's_sign": {"agree": 13, "disagree": 0}, "on_each_pair's_order": {"agree": 76, "disagree": 0, "too_close_to_tell": 2}, "mean_difference": -0.167, "mean_absolute_difference_as_percent_of_the_mean_size": 5.7, "mean_absolute_difference_in_changes_between_members_as_percent_of_their_mean_size": 9.3}, "rev-vdW-DF2 against HSE06": {"on_each_member's_sign": {"agree": 12, "disagree": 0, "too_close_to_tell": 1}, "on_each_pair's_order": {"agree": 75, "disagree": 0, "too_close_to_tell": 3}, "mean_difference": -0.325, "mean_absolute_difference_as_percent_of_the_mean_size": 11.0, "mean_absolute_difference_in_changes_between_members_as_percent_of_their_mean_size": 11.5}}}, {"quantity": "the (+1/0) level, in eV above the middle of each method's own gap", "methods_and_checks": ["Plane-wave DFT, of single defects or pairs in free-standing monolayers, in cells of 72 to 252 sites at Γ, with no spin–orbit coupling. Each charge's lowest shape and spin was searched for, and charged cells are corrected to a lone defect. HSE06, r²SCAN+rVV10 and rev-vdW-DF2 are relaxed on their own lattices. The screened hybrid, whose exact exchange follows the sheet's screening, is a single point on HSE06's structure. X_Y is X on a site of Y, v a vacancy, ad an adatom and i an interstitial. The levels missed their lab check, by about 15% of the gap against 12 that were measured on substrates, and ordered those no better than chance. HSE06's type of doping was right in 24 of 26 cases. No formation energy was checked against a measurement."], "members": [{"member": "v_Te–v_Te(across)", "note": "No such level was found in or near the gap."}, {"member": "H_Te–v_Te(across)", "note": "HSE06's gap is 1.57 eV.", "HSE06": -0.39, "screened hybrid": -0.32, "r²SCAN+rVV10": -0.33, "rev-vdW-DF2": -0.27}, {"member": "C_Te–v_Te(across)", "note": "HSE06's gap is 1.57 eV.", "HSE06": -0.82, "screened hybrid": -0.77, "r²SCAN+rVV10": -0.74, "rev-vdW-DF2": -0.77}, {"member": "N_Te–v_Te(across)", "note": "HSE06's gap is 1.57 eV.", "HSE06": -0.33, "screened hybrid": -0.28, "r²SCAN+rVV10": -0.26, "rev-vdW-DF2": -0.2}, {"member": "O_Te–v_Te(across)", "note": "HSE06's gap is 1.57 eV.", "HSE06": -0.73, "screened hybrid": -0.83, "r²SCAN+rVV10": -0.72, "rev-vdW-DF2": -0.75}, {"member": "F_Te–v_Te(across)", "note": "HSE06's gap is 1.57 eV.", "HSE06": -0.32, "screened hybrid": -0.23, "r²SCAN+rVV10": -0.22, "rev-vdW-DF2": -0.12}, {"member": "Si_Te–v_Te(across)", "note": "No such level was found in or near the gap."}, {"member": "P_Te–v_Te(across)", "note": "HSE06's gap is 1.57 eV.", "HSE06": -0.5, "screened hybrid": -0.42, "r²SCAN+rVV10": -0.41, "rev-vdW-DF2": -0.3}, {"member": "S_Te–v_Te(across)", "note": "HSE06's gap is 1.57 eV. At the charge +1 the carrier is lower when spread over the cell in HSE06, where a higher state that holds it is counted.", "HSE06": -1.01, "screened hybrid": -0.97, "r²SCAN+rVV10": -0.92, "rev-vdW-DF2": -0.96}, {"member": "As_Te–v_Te(across)", "note": "HSE06's gap is 1.57 eV.", "HSE06": -0.55, "screened hybrid": -0.46, "r²SCAN+rVV10": -0.45, "rev-vdW-DF2": -0.32}, {"member": "Se_Te–v_Te(across)", "note": "HSE06's gap is 1.57 eV. At the charge +1 the carrier is lower when spread over the cell in HSE06 and r²SCAN+rVV10, where a higher state that holds it is counted.", "HSE06": -1.06, "screened hybrid": -1.04, "r²SCAN+rVV10": -0.99}, {"member": "Br_Te–v_Te(across)", "note": "HSE06's gap is 1.57 eV.", "HSE06": -0.39, "screened hybrid": -0.29, "r²SCAN+rVV10": -0.28, "rev-vdW-DF2": -0.16}, {"member": "Mo_Te–v_Te(across)", "note": "HSE06's gap is 1.57 eV.", "HSE06": -0.43, "screened hybrid": -0.42, "r²SCAN+rVV10": -0.44, "rev-vdW-DF2": -0.51}], "agreement": {"margin": 0.1, "all methods": {"on_each_member's_sign": {"agree": 11, "disagree": 0}, "on_each_pair's_order": {"agree": 38, "disagree": 1, "too_close_to_tell": 16}}, "screened hybrid against HSE06": {"on_each_member's_sign": {"agree": 11, "disagree": 0}, "on_each_pair's_order": {"agree": 40, "disagree": 0, "too_close_to_tell": 15}, "mean_difference": 0.0455, "mean_absolute_difference_as_percent_of_the_mean_size": 10.7, "mean_absolute_difference_in_changes_between_members_as_percent_of_their_mean_size": 19.2}, "r²SCAN+rVV10 against HSE06": {"on_each_member's_sign": {"agree": 11, "disagree": 0}, "on_each_pair's_order": {"agree": 40, "disagree": 0, "too_close_to_tell": 15}, "mean_difference": 0.07, "mean_absolute_difference_as_percent_of_the_mean_size": 12.1, "mean_absolute_difference_in_changes_between_members_as_percent_of_their_mean_size": 13.4}, "rev-vdW-DF2 against HSE06": {"on_each_member's_sign": {"agree": 10, "disagree": 0}, "on_each_pair's_order": {"agree": 29, "disagree": 1, "too_close_to_tell": 15}, "mean_difference": 0.111, "mean_absolute_difference_as_percent_of_the_mean_size": 23.9, "mean_absolute_difference_in_changes_between_members_as_percent_of_their_mean_size": 48.4}}}, {"quantity": "the (0/-1) level, in eV above the middle of each method's own gap", "methods_and_checks": ["Plane-wave DFT, of single defects or pairs in free-standing monolayers, in cells of 72 to 252 sites at Γ, with no spin–orbit coupling. Each charge's lowest shape and spin was searched for, and charged cells are corrected to a lone defect. HSE06, r²SCAN+rVV10 and rev-vdW-DF2 are relaxed on their own lattices. The screened hybrid, whose exact exchange follows the sheet's screening, is a single point on HSE06's structure. X_Y is X on a site of Y, v a vacancy, ad an adatom and i an interstitial. The levels missed their lab check, by about 15% of the gap against 12 that were measured on substrates, and ordered those no better than chance. HSE06's type of doping was right in 24 of 26 cases. No formation energy was checked against a measurement."], "members": [{"member": "v_Te–v_Te(across)", "note": "HSE06's gap is 1.57 eV.", "HSE06": 0.39, "screened hybrid": 0.45, "r²SCAN+rVV10": 0.44, "rev-vdW-DF2": 0.51}, {"member": "H_Te–v_Te(across)", "note": "HSE06's gap is 1.57 eV.", "HSE06": 0.35, "screened hybrid": 0.36, "r²SCAN+rVV10": 0.31, "rev-vdW-DF2": 0.22}, {"member": "C_Te–v_Te(across)", "note": "HSE06's gap is 1.57 eV.", "HSE06": 0.38, "screened hybrid": 0.43, "r²SCAN+rVV10": 0.44, "rev-vdW-DF2": 0.51}, {"member": "N_Te–v_Te(across)", "note": "HSE06's gap is 1.57 eV.", "HSE06": 0.27, "screened hybrid": 0.33, "r²SCAN+rVV10": 0.36, "rev-vdW-DF2": 0.49}, {"member": "O_Te–v_Te(across)", "note": "HSE06's gap is 1.57 eV.", "HSE06": 0.4, "screened hybrid": 0.47, "r²SCAN+rVV10": 0.48, "rev-vdW-DF2": 0.57}, {"member": "F_Te–v_Te(across)", "note": "HSE06's gap is 1.57 eV.", "HSE06": 0.5, "screened hybrid": 0.59, "r²SCAN+rVV10": 0.55, "rev-vdW-DF2": 0.41}, {"member": "Si_Te–v_Te(across)", "note": "HSE06's gap is 1.57 eV.", "HSE06": 0.18, "screened hybrid": 0.27, "r²SCAN+rVV10": 0.28, "rev-vdW-DF2": 0.41}, {"member": "P_Te–v_Te(across)", "note": "HSE06's gap is 1.57 eV.", "HSE06": 0.07, "screened hybrid": 0.15, "r²SCAN+rVV10": 0.17, "rev-vdW-DF2": 0.3}, {"member": "S_Te–v_Te(across)", "note": "HSE06's gap is 1.57 eV.", "HSE06": 0.34, "screened hybrid": 0.42, "r²SCAN+rVV10": 0.43, "rev-vdW-DF2": 0.54}, {"member": "As_Te–v_Te(across)", "note": "HSE06's gap is 1.57 eV.", "HSE06": -0.04, "screened hybrid": 0.06, "r²SCAN+rVV10": 0.09, "rev-vdW-DF2": 0.23}, {"member": "Se_Te–v_Te(across)", "note": "HSE06's gap is 1.57 eV.", "HSE06": 0.31, "screened hybrid": 0.4, "r²SCAN+rVV10": 0.41, "rev-vdW-DF2": 0.52}, {"member": "Br_Te–v_Te(across)", "note": "HSE06's gap is 1.57 eV.", "HSE06": 0.4, "screened hybrid": 0.48, "r²SCAN+rVV10": 0.49, "rev-vdW-DF2": 0.6}, {"member": "Mo_Te–v_Te(across)", "note": "HSE06's gap is 1.57 eV.", "HSE06": 0.21, "screened hybrid": 0.38, "r²SCAN+rVV10": 0.33, "rev-vdW-DF2": 0.47}], "agreement": {"margin": 0.1, "all methods": {"on_each_member's_sign": {"agree": 11, "disagree": 0, "too_close_to_tell": 2}, "on_each_pair's_order": {"agree": 26, "disagree": 6, "too_close_to_tell": 46}}, "screened hybrid against HSE06": {"on_each_member's_sign": {"agree": 11, "disagree": 0, "too_close_to_tell": 2}, "on_each_pair's_order": {"agree": 39, "disagree": 0, "too_close_to_tell": 39}, "mean_difference": 0.0792, "mean_absolute_difference_as_percent_of_the_mean_size": 26.8, "mean_absolute_difference_in_changes_between_members_as_percent_of_their_mean_size": 22.2}, "r²SCAN+rVV10 against HSE06": {"on_each_member's_sign": {"agree": 11, "disagree": 0, "too_close_to_tell": 2}, "on_each_pair's_order": {"agree": 42, "disagree": 0, "too_close_to_tell": 36}, "mean_difference": 0.0785, "mean_absolute_difference_as_percent_of_the_mean_size": 28.6, "mean_absolute_difference_in_changes_between_members_as_percent_of_their_mean_size": 26.3}, "rev-vdW-DF2 against HSE06": {"on_each_member's_sign": {"agree": 11, "disagree": 0, "too_close_to_tell": 2}, "on_each_pair's_order": {"agree": 27, "disagree": 4, "too_close_to_tell": 47}, "mean_difference": 0.155, "mean_absolute_difference_as_percent_of_the_mean_size": 64.1, "mean_absolute_difference_in_changes_between_members_as_percent_of_their_mean_size": 76.1}}}]}